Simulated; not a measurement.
{"reaction": "SiH3 → SiH2 + H", "what": "Loss of H from silyl radical as a radical, in the gas", "about": "Each species is calculated as one uncharged molecule in vacuum, in its lowest form found, whatever its form in a real solid, liquid or vapour. Molecules are chosen to fill series, and some have never been made.", "series": ["Loss of H from MH3 as a radical, in the gas", "Loss of X from SiX3 as a radical, in the gas", "Loss of H from SiHₙ as a radical, in the gas"], "method": {"program": "The DFT code, in Gaussian basis sets, with all electrons and scalar relativity (X2C).", "structures": "Shapes, conformers and spins were searched with the learned potential OrbMol-v2. The lowest few of each spin were then relaxed in PBE0-D3(BJ), which also gave the harmonic vibrations. That used x2c-TZVPPall on C and H, and the energies' basis on other atoms.", "energies": "Single points on those structures, each with a search for lower electronic states, in x2c-TZVPPall (quadruple zeta from K on) with added diffuse functions, and with no counterpoise correction. Open shells are unrestricted, and so is a singlet where that lowers it. Each species has the spin that is lowest in ωB97M-V, which is the main method. ωB97M(2) is a double hybrid.", "CCSD(T)": "On restricted Hartree–Fock orbitals, in x2c-TZVPPall, plus MP2's change on going to x2c-QZVPPall with added diffuse functions. Hf to Hg instead have cc-pwCVTZ-PP and cc-pwCVQZ-PP, with core potentials. The valence is correlated, with any shells just under it, and the rest is frozen. It isn't extrapolated to a complete basis.", "thermal_terms": "An ideal gas at 1 bar, of rigid rotors with PBE0-D3(BJ)'s unscaled harmonic vibrations. The entropy of modes under about 100 cm⁻¹ is damped by Grimme's formula. Only one conformer counts, so entropies and free energies of floppy molecules are rough. All the methods share these terms, and the spin–orbit shift.", "charges_and_bond_orders": "Intrinsic charges and spin populations come from the DFT code's own form of intrinsic atomic orbitals, and bond orders are Wiberg–Mayer indices in similar orbitals.", "spin_orbit_coupling": "Only degenerate radicals' first-order lowering is counted, from their PBE0 orbitals, or for a free atom from the DFT code's built-in PBE atom."}, "check_against_measurements": "On 36 measured main-group bond enthalpies (nearly all to H, halogens or alkyls, and none of them to Ga or In), ωB97M-V is off by a mean of 10 kJ/mol (3.1%), and passes the marks that were set beforehand. Its changes between like molecules are 18% off, and 40 of the 40 clear ones have the right sign. The other methods' mean errors are PBE0-D3(BJ) 4.7% on 39, r²SCAN-D4 5.4% on 39, ωB97M(2) 3.3%, CCSD(T) 3.3% on 38. Cases that the two ωB97M functionals were probably fitted to don't count for those.", "check_of_the_search": "Of 139 random reactions that were searched again, with 2.5 times the effort and other random starts, 0 of 263 species and 2 of 32 saddles came out over 4 kJ/mol lower. The largest fall in a barrier was 41 kJ/mol (13%). The reaction enthalpies moved by a mean of 0.1 kJ/mol (0.04%). That leaves out 1 whose repeat hadn't ended.", "products_less_reactants": {"enthalpy_at_298_K_kJ_per_mol": {"ωB97M-V": 280.2, "PBE0-D3(BJ)": 300.6, "r²SCAN-D4": 317.3, "ωB97M(2)": 286.4, "CCSD(T)": 288.2}, "agreement": "The 5 values agree on its sign. They span 37 kJ/mol, or 13% of ωB97M-V's.", "its_parts_kJ_per_mol": {"ωB97M-V electronic energy": 299.4, "spin–orbit shift": 0.0, "PBE0-D3(BJ) zero-point energy": -24.9, "heating to 298 K": 5.8}, "PBE0-D3(BJ)_entropy_at_298_K_J_per_mol_K": 105, "ωB97M-V_Gibbs_energy_at_1_bar_kJ_per_mol": {"298 K": 249, "500 K": 227, "700 K": 204}, "D3(BJ)_dispersion's_part_of_PBE0's_value_kJ_per_mol": 1.1}, "the_broken_bond_in_PBE0-D3(BJ)": {"ligand": "H", "distances_Å": {"Si–H": 1.485}, "bond_order": 0.98, "relaxed_force_constant_N_per_m": 282, "ligand's_intrinsic_charge_e": -0.1, "ligand's_Bader_charge_e": -0.67, "electronic_energy_to_part_the_unrelaxed_fragments_kJ_per_mol": 339, "their_relaxation_afterwards_kJ_per_mol": {"the rest": -20, "the ligand": 0}}, "ceilings_on_the_rate": {"method": "A rough ceiling, as no path was searched: the equilibrium constant, times the rate at which the two products would rejoin if every collision of hard spheres 5 Å across did so, and at most kT/h. A barrier to rejoining, a change of spin or the need to line up makes the real rate lower, perhaps by powers of ten. It's the forward rate alone, in the high-pressure limit, so a small molecule at a reactor's pressure can be far slower, and a surface far faster. The rates aren't checked against measurements, and an error of 10 kJ/mol changes one 8-fold at 300 °C. The methods share their entropies, whose error can be tenfold too, and isn't in the spread.", "200 °C": {"log10_of_the_rate_per_s": {"ωB97M-V": -14.8, "PBE0-D3(BJ)": -17.0, "r²SCAN-D4": -18.9, "ωB97M(2)": -15.5, "CCSD(T)": -15.7}, "spread_across_methods_in_powers_of_ten": 4.1, "in_ωB97M-V": {"set_by": "the products' parting", "ΔH_kJ_per_mol": 282, "log10_of_the_prefactor_of_exp(−ΔH/RT)_per_s": 16.4}}, "300 °C": {"log10_of_the_rate_per_s": {"ωB97M-V": -9.4, "PBE0-D3(BJ)": -11.2, "r²SCAN-D4": -12.8, "ωB97M(2)": -9.9, "CCSD(T)": -10.1}, "spread_across_methods_in_powers_of_ten": 3.4, "in_ωB97M-V": {"set_by": "the products' parting", "ΔH_kJ_per_mol": 283, "log10_of_the_prefactor_of_exp(−ΔH/RT)_per_s": 16.4}}, "400 °C": {"log10_of_the_rate_per_s": {"ωB97M-V": -5.6, "PBE0-D3(BJ)": -7.2, "r²SCAN-D4": -8.5, "ωB97M(2)": -6.1, "CCSD(T)": -6.2}, "spread_across_methods_in_powers_of_ten": 2.9, "in_ωB97M-V": {"set_by": "the products' parting", "ΔH_kJ_per_mol": 284, "log10_of_the_prefactor_of_exp(−ΔH/RT)_per_s": 16.5}}}, "species": [{"species": "SiH3", "name": "silyl radical", "formula": "H3Si", "spin": "doublet", "⟨S²⟩_in_ωB97M-V": 0.751, "starts_relaxed": {"by the learned potential": 16, "by DFT, until clearly higher": 3}, "in_PBE0-D3(BJ)": {"bonds_to_the_centre": [{"ligand": "H", "count": 3, "distances_Å": {"Si–H": 1.485}, "bond_order": 0.98, "relaxed_force_constant_N_per_m": 282, "ligand's_intrinsic_charge_e": -0.1}], "angles_degrees": {"H–Si–H": [111]}, "centre's_charge_e": {"intrinsic": 0.3, "Bader": 2.0}, "centre's_intrinsic_spin_population": 1.01, "dipole_moment_D": 0.01, "highest_filled_level_eV": -6.4, "orbital_gap_eV": 3.84, "zero_point_energy_kJ_per_mol": 55.4, "entropy_at_298_K_J_per_mol_K": 217, "strongest_harmonic_infrared_bands_[cm⁻¹,km/mol]": [[746, 54], [925, 114], [2195, 7], [2235, 209]], "atoms_Å": "Si 0.000 0.000 0.000; H 1.078 -0.775 -0.666; H 0.330 1.447 0.047; H -0.283 -0.531 1.358"}}, {"species": "SiH2", "name": "silylene", "formula": "H2Si", "spin": "singlet", "spins_tried": ["singlet", "triplet"], "starts_relaxed": {"by the learned potential": 14, "by DFT, until clearly higher": 6}, "in_PBE0-D3(BJ)": {"bonds_to_the_centre": [{"ligand": "H", "count": 2, "distances_Å": {"Si–H": 1.525}, "bond_order": 0.98, "relaxed_force_constant_N_per_m": 239, "ligand's_intrinsic_charge_e": -0.12}], "angles_degrees": {"H–Si–H": [91]}, "centre's_charge_e": {"intrinsic": 0.23, "Bader": 1.36}, "dipole_moment_D": 0.16, "highest_filled_level_eV": -6.89, "orbital_gap_eV": 3.77, "zero_point_energy_kJ_per_mol": 30.5, "entropy_at_298_K_J_per_mol_K": 208, "strongest_harmonic_infrared_bands_[cm⁻¹,km/mol]": [[1009, 74], [2042, 479]], "atoms_Å": "Si 0.000 0.000 0.000; H -1.239 -0.856 0.246; H 0.580 -1.053 -0.939"}}, {"species": "H", "name": "hydrogen atom", "formula": "H", "smiles": "[H]", "spin": "doublet", "⟨S²⟩_in_ωB97M-V": 0.75}], "run_times": ["search over shapes, conformers and spins, with the learned potential OrbMol-v2, 2 runs (3 to 4 atoms): 11 s each on 4 vCPUs (AMD EPYC).", "PBE0-D3(BJ) relaxations and vibrations, in the DFT code, 3 runs (1 to 4 atoms): 4 to 23 s each on 4 vCPUs (AMD EPYC, Intel Xeon).", "single points in four functionals, with PBE0's charges and bond orders, in the DFT code, 3 runs (1 to 4 atoms): 7 to 11 s each on 4 vCPUs (AMD EPYC, Intel Xeon).", "CCSD(T) in a triple-zeta basis, and MP2 in a quadruple-zeta one, in the DFT code, 3 runs (1 to 4 atoms): 2 to 5 s each on 4 vCPUs (AMD EPYC).", "PBE0-D3(BJ) single points of the two unrelaxed fragments, in the DFT code (3 atoms): 6 s on 4 vCPUs (AMD EPYC)."]}